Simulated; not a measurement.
{"formula": "SiTe", "space_group": "Cmc2_1", "property": "Bader charges", "method": {"name": "r²SCAN+rVV10, with Bader's analysis of the density", "program": "our DFT code", "known_error": "In our tests on over 100 crystals, our DFT code's and VASP's mean charges of an element differed by 0.01 e in the median, and by about 0.3 e at most, in perchlorates, where our DFT code's match a calculation with all the electrons."}, "notes": ["A Bader charge is not an oxidation state: in a salt it's usually smaller, and in an alloy it also counts how the atoms share the space.", "Our own script averages the atoms' charges, and gives any maximum of the density on a bond between two like atoms of a non-metal or metalloid to those atoms.", "The values leave out spin–orbit coupling.", "The remaining notes are on the crystal's structure and ground state.", "Without spin–orbit coupling, a narrow gap in r²SCAN+rVV10 of a compound of Sb, Te, Hg or Tl can be too wide as well as too narrow."], "values": {"mean_charges_e": {"Si": 0.5, "Te": -0.5}, "mean_basin_volumes_Å3": {"Si": 17.9, "Te": 39.4}}, "structure": {"cell": {"a": 3.839, "b": 14.692, "c": 4.066}, "sites": [["Si", "4a", 0, 0.0414, 0], ["Te", "4a", 0, 0.3496, 0.3936]], "relaxed_in": "r²SCAN+rVV10", "starting_structure": "a calculated one from the Alexandria database"}, "ground_state": {"method": "r²SCAN+rVV10", "program": "our DFT code", "energy_above_hull_meV_per_atom": 58, "magnetic_order": "none"}, "run_times": {"this_property": ["Our DFT code, r²SCAN+rVV10 single point with Bader charges (4 atoms, 336 k-points): 12 s on 4 vCPUs (AMD EPYC)."]}}